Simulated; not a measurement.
{"series": "Crystals in P-3m1 with 2 Te and 1 X in the primitive cell: Hall coefficients", "what_changes": "the element X, and at times its site or the structure's type", "about": "These values are gathered from the members' own records, and the series may have further members that aren't given here. A pair of members is compared in the methods that have both. The methods disagree on it if two put it in opposite orders, each by more than any stated margin, and it's otherwise too close to tell if one is within that margin. Signs are counted likewise. A percentage is null where the mean size is within the margin. Agreement between methods doesn't show that they're right.", "quantities": [{"quantity": "the mean weak-field Hall coefficient at 295 K, for equal mean free paths, in 1e-10 m³/C", "methods_and_checks": ["Plane-wave PAW DFT, on perfect crystals at zero pressure, some of which may really be disordered, or stable only at another pressure or temperature. The main method is r²SCAN. Every method takes the main one's 0 K lattice. The transport is semiclassical, and the scattering isn't calculated: all states are assumed to have equal paths. The mean is a third of the Hall tensor's trace, and is negative for electrons. Our Hall coefficients missed their lab check, which was fixed beforehand for equal paths. In 15 nonmagnetic compounds at room temperature, two of them silicides and none an aluminide, the main method's differed from the measured ones by a median 59%, with one sign wrong, and 5 of 14 elements' signs were wrong too. For equal times the compounds' differed by 57%, with no sign wrong. With the phonons' own scattering they differed by 39%, with no sign wrong, in the 14 that gave a value. Most of the measurements are of films or were read off figures, and three doubtful ones were left out. Other studies of three of our worst misses, which we looked for only afterwards, differ from those used by up to tenfold and lie nearer to ours, so these figures may overstate our errors up to twofold."], "members": [{"member": "TiTe2 (P-3m1)", "note": "Dispersion may matter to its structure, and was left out, so any weakly bound layers or chains may lie too far apart. Its lattice has imaginary harmonic phonons at 295 K in RPBE, of up to 1.5i meV. Whether the real crystal keeps this structure wasn't calculated. In RPBE the program warned that its phonons hadn't converged with their meshes. The mean Hall coefficient's sign depends on the scattering: r²SCAN's for equal paths is the opposite of that for the phonons' own scattering in PBEsol, and so may be wrong. In r²SCAN its ρλ differs 7.1-fold between directions, so a polycrystal's Hall coefficient can lie far from this mean.", "r²SCAN": -25.9, "PBEsol": -3.15, "LAK": -27.4, "HSE06": -41.3, "r²SCAN with spin–orbit coupling": -15.3}, {"member": "CoTe2 (P-3m1)", "note": "Dispersion may matter to its structure, and was left out, so any weakly bound layers or chains may lie too far apart. In HSE06 the program warned of a possible lower state, with a gap or unpaired spins, though true metals can get that warning too. None was searched for. In r²SCAN its ρλ differs 2.5-fold between directions, so a polycrystal's Hall coefficient can lie far from this mean.", "r²SCAN": 3.08, "PBEsol": 2.91, "LAK": 3.24, "HSE06": 3.4, "r²SCAN with spin–orbit coupling": 3.09}, {"member": "NiTe2 (P-3m1)", "note": "Dispersion may matter to its structure, and was left out, so any weakly bound layers or chains may lie too far apart. For a field along at least one axis, the Hall coefficient's sign depends on the scattering.", "r²SCAN": -2.67, "PBEsol": -1.48, "LAK": -3.38, "HSE06": -3.93, "r²SCAN with spin–orbit coupling": -2.96}, {"member": "RhTe2 (P-3m1)", "note": "Dispersion may matter to its structure, and was left out, so any weakly bound layers or chains may lie too far apart.", "r²SCAN": 2.14, "PBEsol": 2.0, "LAK": 2.15, "HSE06": 2.48, "r²SCAN with spin–orbit coupling": 1.82}, {"member": "PdTe2 (P-3m1)", "note": "Dispersion may matter to its structure, and was left out, so any weakly bound layers or chains may lie too far apart.", "r²SCAN": -4.51, "PBEsol": -4.38, "LAK": -4.36, "HSE06": -4.75, "r²SCAN with spin–orbit coupling": -4.83}, {"member": "HfTe2 (P-3m1)", "note": "Dispersion may matter to its structure, and was left out, so any weakly bound layers or chains may lie too far apart. In r²SCAN and LAK its Fermi surface is small, so a slight shift of its bands or slight doping could change these values greatly. It has a gap, or nearly one, in HSE06, so it may be no metal. A hybrid's coarse mesh can open a false gap. Its lattice has imaginary harmonic phonons at 295 K in RPBE, of up to 5.2i meV. Whether the real crystal keeps this structure wasn't calculated. In RPBE the program warned that its phonons hadn't converged with their meshes. The mean Hall coefficient's sign depends on the scattering: r²SCAN's for equal paths is the opposite of that for equal times and the phonons' own scattering in r²SCAN and PBEsol, and so may be wrong. In r²SCAN its ρλ differs 5.5-fold between directions, so a polycrystal's Hall coefficient can lie far from this mean. There's no value in HSE06.", "r²SCAN": -187.0, "PBEsol": -69.3, "LAK": -238.0, "r²SCAN with spin–orbit coupling": -97.7}, {"member": "IrTe2 (P-3m1)", "note": "Dispersion may matter to its structure, and was left out, so any weakly bound layers or chains may lie too far apart. The mean Hall coefficient's sign depends on the scattering: r²SCAN's for equal paths is the opposite of that for equal times and the phonons' own scattering in r²SCAN, PBEsol and RPBE, and so may be wrong.", "r²SCAN": 2.71, "PBEsol": 2.49, "LAK": 2.55, "HSE06": 2.42, "r²SCAN with spin–orbit coupling": 2.98}, {"member": "PtTe2 (P-3m1)", "note": "Dispersion may matter to its structure, and was left out, so any weakly bound layers or chains may lie too far apart.", "r²SCAN": -10.4, "PBEsol": -8.46, "LAK": -11.3, "HSE06": -13.2, "r²SCAN with spin–orbit coupling": -9.98}], "agreement": {"margin": 0.05, "all methods": {"on_each_member's_sign": {"agree": 8, "disagree": 0}, "on_each_pair's_order": {"agree": 25, "disagree": 3}}, "PBEsol against r²SCAN": {"on_each_member's_sign": {"agree": 8, "disagree": 0}, "on_each_pair's_order": {"agree": 26, "disagree": 2}, "mean_difference": 17.9, "mean_absolute_difference_as_percent_of_the_mean_size": 60.5, "mean_absolute_difference_in_changes_between_members_as_percent_of_their_mean_size": 62.6}, "LAK against r²SCAN": {"on_each_member's_sign": {"agree": 8, "disagree": 0}, "on_each_pair's_order": {"agree": 28, "disagree": 0}, "mean_difference": -6.74, "mean_absolute_difference_as_percent_of_the_mean_size": 22.9, "mean_absolute_difference_in_changes_between_members_as_percent_of_their_mean_size": 24.4}, "r²SCAN with spin–orbit coupling against r²SCAN": {"on_each_member's_sign": {"agree": 8, "disagree": 0}, "on_each_pair's_order": {"agree": 28, "disagree": 0}, "mean_difference": 12.5, "mean_absolute_difference_as_percent_of_the_mean_size": 42.6, "mean_absolute_difference_in_changes_between_members_as_percent_of_their_mean_size": 45.2}, "HSE06 against r²SCAN": {"on_each_member's_sign": {"agree": 7, "disagree": 0}, "on_each_pair's_order": {"agree": 20, "disagree": 1}, "mean_difference": -2.76, "mean_absolute_difference_as_percent_of_the_mean_size": 40.2, "mean_absolute_difference_in_changes_between_members_as_percent_of_their_mean_size": 45.5}}}, {"quantity": "the mean weak-field Hall coefficient at 295 K, for equal relaxation times, in 1e-10 m³/C", "methods_and_checks": ["Plane-wave PAW DFT, on perfect crystals at zero pressure, some of which may really be disordered, or stable only at another pressure or temperature. The main method is r²SCAN. Every method takes the main one's 0 K lattice. The transport is semiclassical, and the scattering isn't calculated: all states are assumed to have equal times. The mean is a third of the Hall tensor's trace, and is negative for electrons. Our Hall coefficients missed their lab check, which was fixed beforehand for equal paths. In 15 nonmagnetic compounds at room temperature, two of them silicides and none an aluminide, the main method's differed from the measured ones by a median 59%, with one sign wrong, and 5 of 14 elements' signs were wrong too. For equal times the compounds' differed by 57%, with no sign wrong. With the phonons' own scattering they differed by 39%, with no sign wrong, in the 14 that gave a value. Most of the measurements are of films or were read off figures, and three doubtful ones were left out. Other studies of three of our worst misses, which we looked for only afterwards, differ from those used by up to tenfold and lie nearer to ours, so these figures may overstate our errors up to twofold."], "members": [{"member": "TiTe2 (P-3m1)", "note": "Dispersion may matter to its structure, and was left out, so any weakly bound layers or chains may lie too far apart. Its lattice has imaginary harmonic phonons at 295 K in RPBE, of up to 1.5i meV. Whether the real crystal keeps this structure wasn't calculated. In RPBE the program warned that its phonons hadn't converged with their meshes. The mean Hall coefficient's sign depends on the scattering: r²SCAN's for equal paths is the opposite of that for the phonons' own scattering in PBEsol, and so may be wrong. In r²SCAN its ρλ differs 7.1-fold between directions, so a polycrystal's Hall coefficient can lie far from this mean.", "r²SCAN": -7.69, "PBEsol": 3.77, "LAK": -7.51, "HSE06": -5.82, "r²SCAN with spin–orbit coupling": -4.41}, {"member": "CoTe2 (P-3m1)", "note": "Dispersion may matter to its structure, and was left out, so any weakly bound layers or chains may lie too far apart. In HSE06 the program warned of a possible lower state, with a gap or unpaired spins, though true metals can get that warning too. None was searched for. In r²SCAN its ρλ differs 2.5-fold between directions, so a polycrystal's Hall coefficient can lie far from this mean.", "r²SCAN": 2.32, "PBEsol": 1.89, "LAK": 2.87, "HSE06": 3.28, "r²SCAN with spin–orbit coupling": 1.62}, {"member": "NiTe2 (P-3m1)", "note": "Dispersion may matter to its structure, and was left out, so any weakly bound layers or chains may lie too far apart. For a field along at least one axis, the Hall coefficient's sign depends on the scattering.", "r²SCAN": -1.43, "PBEsol": -0.611, "LAK": -1.71, "HSE06": -2.17, "r²SCAN with spin–orbit coupling": -0.891}, {"member": "RhTe2 (P-3m1)", "note": "Dispersion may matter to its structure, and was left out, so any weakly bound layers or chains may lie too far apart.", "r²SCAN": 0.538, "PBEsol": 0.569, "LAK": 0.722, "HSE06": 0.925, "r²SCAN with spin–orbit coupling": 0.116}, {"member": "PdTe2 (P-3m1)", "note": "Dispersion may matter to its structure, and was left out, so any weakly bound layers or chains may lie too far apart.", "r²SCAN": -3.02, "PBEsol": -2.61, "LAK": -2.96, "HSE06": -3.59, "r²SCAN with spin–orbit coupling": -3.3}, {"member": "HfTe2 (P-3m1)", "note": "Dispersion may matter to its structure, and was left out, so any weakly bound layers or chains may lie too far apart. In r²SCAN and LAK its Fermi surface is small, so a slight shift of its bands or slight doping could change these values greatly. It has a gap, or nearly one, in HSE06, so it may be no metal. A hybrid's coarse mesh can open a false gap. Its lattice has imaginary harmonic phonons at 295 K in RPBE, of up to 5.2i meV. Whether the real crystal keeps this structure wasn't calculated. In RPBE the program warned that its phonons hadn't converged with their meshes. The mean Hall coefficient's sign depends on the scattering: r²SCAN's for equal paths is the opposite of that for equal times and the phonons' own scattering in r²SCAN and PBEsol, and so may be wrong. In r²SCAN its ρλ differs 5.5-fold between directions, so a polycrystal's Hall coefficient can lie far from this mean. There's no value in HSE06.", "r²SCAN": 123.0, "PBEsol": -5.47, "LAK": 238.0, "r²SCAN with spin–orbit coupling": 3.78}, {"member": "IrTe2 (P-3m1)", "note": "Dispersion may matter to its structure, and was left out, so any weakly bound layers or chains may lie too far apart. The mean Hall coefficient's sign depends on the scattering: r²SCAN's for equal paths is the opposite of that for equal times and the phonons' own scattering in r²SCAN, PBEsol and RPBE, and so may be wrong.", "r²SCAN": -0.213, "PBEsol": -0.249, "LAK": -0.113, "HSE06": 0.255, "r²SCAN with spin–orbit coupling": 0.126}, {"member": "PtTe2 (P-3m1)", "note": "Dispersion may matter to its structure, and was left out, so any weakly bound layers or chains may lie too far apart.", "r²SCAN": -7.41, "PBEsol": -6.7, "LAK": -7.51, "HSE06": -7.44, "r²SCAN with spin–orbit coupling": -6.81}], "agreement": {"margin": 0.05, "all methods": {"on_each_member's_sign": {"agree": 5, "disagree": 3}, "on_each_pair's_order": {"agree": 15, "disagree": 12, "too_close_to_tell": 1}}, "PBEsol against r²SCAN": {"on_each_member's_sign": {"agree": 6, "disagree": 2}, "on_each_pair's_order": {"agree": 16, "disagree": 12}, "mean_difference": -14.4, "mean_absolute_difference_as_percent_of_the_mean_size": 97.8, "mean_absolute_difference_in_changes_between_members_as_percent_of_their_mean_size": 101.3}, "LAK against r²SCAN": {"on_each_member's_sign": {"agree": 8, "disagree": 0}, "on_each_pair's_order": {"agree": 27, "disagree": 0, "too_close_to_tell": 1}, "mean_difference": 14.5, "mean_absolute_difference_as_percent_of_the_mean_size": 80.0, "mean_absolute_difference_in_changes_between_members_as_percent_of_their_mean_size": 83.1}, "r²SCAN with spin–orbit coupling against r²SCAN": {"on_each_member's_sign": {"agree": 7, "disagree": 1}, "on_each_pair's_order": {"agree": 26, "disagree": 1, "too_close_to_tell": 1}, "mean_difference": -14.5, "mean_absolute_difference_as_percent_of_the_mean_size": 86.1, "mean_absolute_difference_in_changes_between_members_as_percent_of_their_mean_size": 88.9}, "HSE06 against r²SCAN": {"on_each_member's_sign": {"agree": 6, "disagree": 1}, "on_each_pair's_order": {"agree": 20, "disagree": 1}, "mean_difference": 0.335, "mean_absolute_difference_as_percent_of_the_mean_size": 22.2, "mean_absolute_difference_in_changes_between_members_as_percent_of_their_mean_size": 23.4}}}, {"quantity": "the mean weak-field Hall coefficient at 295 K, for the phonons' own scattering, in 1e-10 m³/C", "methods_and_checks": ["Plane-wave PAW DFT, on perfect crystals at zero pressure, some of which may really be disordered, or stable only at another pressure or temperature. The main method is r²SCAN. The linearised Boltzmann equation was solved at 295 K, at each functional's own 0 K lattice and without spin–orbit coupling, with harmonic phonons and their couplings from density-functional perturbation theory. It leaves out thermal expansion, anharmonicity, defects and all other scattering. The mean is a third of the Hall tensor's trace, and is negative for electrons. Our Hall coefficients missed their lab check, which was fixed beforehand for equal paths. In 15 nonmagnetic compounds at room temperature, two of them silicides and none an aluminide, the main method's differed from the measured ones by a median 59%, with one sign wrong, and 5 of 14 elements' signs were wrong too. For equal times the compounds' differed by 57%, with no sign wrong. With the phonons' own scattering they differed by 39%, with no sign wrong, in the 14 that gave a value. Most of the measurements are of films or were read off figures, and three doubtful ones were left out. Other studies of three of our worst misses, which we looked for only afterwards, differ from those used by up to tenfold and lie nearer to ours, so these figures may overstate our errors up to twofold."], "members": [{"member": "TiTe2 (P-3m1)", "note": "Dispersion may matter to its structure, and was left out, so any weakly bound layers or chains may lie too far apart. Its lattice has imaginary harmonic phonons at 295 K in RPBE, of up to 1.5i meV. Whether the real crystal keeps this structure wasn't calculated. In RPBE the program warned that its phonons hadn't converged with their meshes. In r²SCAN its ρλ differs 7.1-fold between directions, so a polycrystal's Hall coefficient can lie far from this mean. With the phonons' scattering, the methods disagree on the mean Hall coefficient's sign. There's no value in RPBE.", "r²SCAN": -17.2, "PBEsol": 3.72}, {"member": "CoTe2 (P-3m1)", "note": "Dispersion may matter to its structure, and was left out, so any weakly bound layers or chains may lie too far apart. In HSE06 the program warned of a possible lower state, with a gap or unpaired spins, though true metals can get that warning too. None was searched for. In r²SCAN its ρλ differs 2.5-fold between directions, so a polycrystal's Hall coefficient can lie far from this mean.", "r²SCAN": 1.41, "PBEsol": 0.683, "RPBE": 1.15}, {"member": "NiTe2 (P-3m1)", "note": "Dispersion may matter to its structure, and was left out, so any weakly bound layers or chains may lie too far apart. In PBEsol the program puts the Hall tensor's numerical error at over 5%.", "r²SCAN": -1.63, "PBEsol": -0.106, "RPBE": -1.39}, {"member": "RhTe2 (P-3m1)", "note": "Dispersion may matter to its structure, and was left out, so any weakly bound layers or chains may lie too far apart. In PBEsol the program puts the Hall tensor's numerical error at over 5%.", "r²SCAN": 0.733, "PBEsol": 0.318, "RPBE": 0.684}, {"member": "PdTe2 (P-3m1)", "note": "Dispersion may matter to its structure, and was left out, so any weakly bound layers or chains may lie too far apart.", "r²SCAN": -2.8, "PBEsol": -2.19, "RPBE": -2.5}, {"member": "HfTe2 (P-3m1)", "note": "Dispersion may matter to its structure, and was left out, so any weakly bound layers or chains may lie too far apart. In r²SCAN and LAK its Fermi surface is small, so a slight shift of its bands or slight doping could change these values greatly. It has a gap, or nearly one, in HSE06, so it may be no metal. A hybrid's coarse mesh can open a false gap. Its lattice has imaginary harmonic phonons at 295 K in RPBE, of up to 5.2i meV. Whether the real crystal keeps this structure wasn't calculated. In RPBE the program warned that its phonons hadn't converged with their meshes. In r²SCAN its ρλ differs 5.5-fold between directions, so a polycrystal's Hall coefficient can lie far from this mean. In r²SCAN the resistivity hadn't converged with the scattering's mesh. In r²SCAN and PBEsol the program warned that its phonons hadn't converged with their meshes. There's no value in RPBE.", "r²SCAN": 553.0, "PBEsol": 9.42}, {"member": "IrTe2 (P-3m1)", "note": "Dispersion may matter to its structure, and was left out, so any weakly bound layers or chains may lie too far apart.", "r²SCAN": -0.912, "PBEsol": -0.914, "RPBE": -0.883}, {"member": "PtTe2 (P-3m1)", "note": "Dispersion may matter to its structure, and was left out, so any weakly bound layers or chains may lie too far apart. There's no value in RPBE.", "r²SCAN": -6.47, "PBEsol": -5.34}], "agreement": {"margin": 0.05, "all methods": {"on_each_member's_sign": {"agree": 7, "disagree": 1}, "on_each_pair's_order": {"agree": 21, "disagree": 7}}, "PBEsol against r²SCAN": {"on_each_member's_sign": {"agree": 7, "disagree": 1}, "on_each_pair's_order": {"agree": 21, "disagree": 7}, "mean_difference": -65.1, "mean_absolute_difference_as_percent_of_the_mean_size": 97.4, "mean_absolute_difference_in_changes_between_members_as_percent_of_their_mean_size": 98.2}, "RPBE against r²SCAN": {"on_each_member's_sign": {"agree": 5, "disagree": 0}, "on_each_pair's_order": {"agree": 10, "disagree": 0}, "mean_difference": 0.052, "mean_absolute_difference_as_percent_of_the_mean_size": 11.7, "mean_absolute_difference_in_changes_between_members_as_percent_of_their_mean_size": 13.1}}}, {"quantity": "the transverse magnetoresistance at 295 K, in 10 T and for a path of 10 nm, in %", "methods_and_checks": ["Plane-wave PAW DFT, on perfect crystals at zero pressure, some of which may really be disordered, or stable only at another pressure or temperature. The main method is r²SCAN. Every method takes the main one's 0 K lattice. The transport is semiclassical, and the scattering isn't calculated: all states are assumed to have equal paths. It's a mean over three axes at right angles, and has no lab check."], "members": [{"member": "TiTe2 (P-3m1)", "note": "Dispersion may matter to its structure, and was left out, so any weakly bound layers or chains may lie too far apart. Its lattice has imaginary harmonic phonons at 295 K in RPBE, of up to 1.5i meV. Whether the real crystal keeps this structure wasn't calculated. In RPBE the program warned that its phonons hadn't converged with their meshes.", "r²SCAN": 1.4, "PBEsol": 2.3, "LAK": 1.2, "HSE06": 1.4, "r²SCAN with spin–orbit coupling": 1.6}, {"member": "CoTe2 (P-3m1)", "note": "Dispersion may matter to its structure, and was left out, so any weakly bound layers or chains may lie too far apart. In HSE06 the program warned of a possible lower state, with a gap or unpaired spins, though true metals can get that warning too. None was searched for.", "r²SCAN": 0.3, "PBEsol": 0.4, "LAK": 0.29, "HSE06": 0.49, "r²SCAN with spin–orbit coupling": 0.26}, {"member": "NiTe2 (P-3m1)", "note": "Dispersion may matter to its structure, and was left out, so any weakly bound layers or chains may lie too far apart.", "r²SCAN": 1.8, "PBEsol": 1.9, "LAK": 1.8, "HSE06": 1.8, "r²SCAN with spin–orbit coupling": 1.2}, {"member": "RhTe2 (P-3m1)", "note": "Dispersion may matter to its structure, and was left out, so any weakly bound layers or chains may lie too far apart.", "r²SCAN": 0.78, "PBEsol": 0.79, "LAK": 0.74, "HSE06": 0.58, "r²SCAN with spin–orbit coupling": 0.51}, {"member": "PdTe2 (P-3m1)", "note": "Dispersion may matter to its structure, and was left out, so any weakly bound layers or chains may lie too far apart.", "r²SCAN": 2.1, "PBEsol": 2.1, "LAK": 2.1, "HSE06": 2.2, "r²SCAN with spin–orbit coupling": 1.9}, {"member": "HfTe2 (P-3m1)", "note": "Dispersion may matter to its structure, and was left out, so any weakly bound layers or chains may lie too far apart. In r²SCAN and LAK its Fermi surface is small, so a slight shift of its bands or slight doping could change these values greatly. It has a gap, or nearly one, in HSE06, so it may be no metal. A hybrid's coarse mesh can open a false gap. Its lattice has imaginary harmonic phonons at 295 K in RPBE, of up to 5.2i meV. Whether the real crystal keeps this structure wasn't calculated. In RPBE the program warned that its phonons hadn't converged with their meshes. There's no value in HSE06.", "r²SCAN": 5.6, "PBEsol": 2.0, "LAK": 6.9, "r²SCAN with spin–orbit coupling": 2.4}, {"member": "IrTe2 (P-3m1)", "note": "Dispersion may matter to its structure, and was left out, so any weakly bound layers or chains may lie too far apart.", "r²SCAN": 0.71, "PBEsol": 0.72, "LAK": 0.72, "HSE06": 0.72, "r²SCAN with spin–orbit coupling": 0.45}, {"member": "PtTe2 (P-3m1)", "note": "Dispersion may matter to its structure, and was left out, so any weakly bound layers or chains may lie too far apart.", "r²SCAN": 1.9, "PBEsol": 2.0, "LAK": 1.9, "HSE06": 2.0, "r²SCAN with spin–orbit coupling": 1.7}], "agreement": {"margin": 0.01, "all methods": {"on_each_member's_sign": {"agree": 8, "disagree": 0}, "on_each_pair's_order": {"agree": 21, "disagree": 6, "too_close_to_tell": 1}}, "PBEsol against r²SCAN": {"on_each_member's_sign": {"agree": 8, "disagree": 0}, "on_each_pair's_order": {"agree": 22, "disagree": 5, "too_close_to_tell": 1}, "mean_difference": -0.297, "mean_absolute_difference_as_percent_of_the_mean_size": 33.0, "mean_absolute_difference_in_changes_between_members_as_percent_of_their_mean_size": 67.7}, "LAK against r²SCAN": {"on_each_member's_sign": {"agree": 8, "disagree": 0}, "on_each_pair's_order": {"agree": 28, "disagree": 0}, "mean_difference": 0.133, "mean_absolute_difference_as_percent_of_the_mean_size": 10.7, "mean_absolute_difference_in_changes_between_members_as_percent_of_their_mean_size": 22.5}, "r²SCAN with spin–orbit coupling against r²SCAN": {"on_each_member's_sign": {"agree": 8, "disagree": 0}, "on_each_pair's_order": {"agree": 27, "disagree": 1}, "mean_difference": -0.571, "mean_absolute_difference_as_percent_of_the_mean_size": 34.1, "mean_absolute_difference_in_changes_between_members_as_percent_of_their_mean_size": 56.2}, "HSE06 against r²SCAN": {"on_each_member's_sign": {"agree": 7, "disagree": 0}, "on_each_pair's_order": {"agree": 20, "disagree": 1}, "mean_difference": 0.0286, "mean_absolute_difference_as_percent_of_the_mean_size": 6.7, "mean_absolute_difference_in_changes_between_members_as_percent_of_their_mean_size": 16.7}}}]}